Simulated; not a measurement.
{"formula": "LaYMg6", "space_group": "P-6m2", "property": "orbital make-up of the electronic states", "method": {"name": "r²SCAN, with Löwdin's projections of the states", "program": "our DFT code", "known_error": "In our tests on 61 crystals, our DFT code and VASP agreed within 0.05 eV on a centre and 1 point on a share nine times in ten, but another choice of orbitals often changes a share by 10 to 60% of itself, and typically moves a centre by 0.1 eV, or by 0.3 for an early metal's d and 0.7 for a metal's p."}, "notes": ["Our DFT code projects the states on free atoms' orbitals, made orthogonal by Löwdin's method, and our own script averages over energy, so counts and shares are approximate.", "A shell's centre is the mean energy of the middle 80% of its filled states, over all its element's atoms, and its marks are the means around their 10% and 90% points. Its count includes its share of the bonds, so a formally empty shell has one too.", "Energies are from the Fermi level, and states are counted down to −12 eV, or −17 for La 5d and Y 4d. A shell may have gaps between its marks, so its centre is a mean and needn't be a level. Weight in a distant band can pull a mark far out, and the centre too.", "Densities of states are of both spins, and are converged to about 5%, except beside narrow peaks and in dips. Those at the Fermi level are averaged over about 0.1 eV, so beside a steep edge they take in its tail.", "The rest of the states lies in shells that aren't named, such as most elements' outer s, or in no orbital, as between the atoms. Most metals' empty p shells aren't projected on, so their neighbours' counts and shares take in part of that weight.", "The d shells of La and Y are wide enough to take in part of the neighbours' states, so their weight in the filled states and at the Fermi level can be too high.", "The f shell of La is empty in the free atom, so its count is mixed in from other states, and its weight in the filled states and at the Fermi level depends much on the projection."], "caution": "The crystal's structure or ground state is in some doubt; see the notes after the results.", "values": {"filled_shells": {"La 5d": {"electrons_per_atom": 3.4, "centre_eV": -1.09, "lower_mark_eV": -2.8, "upper_mark_eV": -0.1}, "La 4f": {"electrons_per_atom": 0.1, "centre_eV": -0.67, "lower_mark_eV": -1.9, "upper_mark_eV": -0.1}, "Y 4d": {"electrons_per_atom": 2.8, "centre_eV": -0.97, "lower_mark_eV": -2.6, "upper_mark_eV": -0.1}}, "states_at_the_fermi_level_per_eV_per_atom": 0.84, "mean_states_per_eV_per_atom_in_ranges_from_the_fermi_level": {"−1.5 to 0 eV": 0.66, "−0.3 to 0 eV": 0.93, "0 to 0.3 eV": 0.6, "0 to 1.5 eV": 0.55}, "shares_at_the_fermi_level_percent": {"La 5d": 34, "Y 4d": 29, "La 4f": 1, "the rest": 35}, "states_at_the_fermi_level_per_eV_per_atom_of_its_element": {"La 5d": 2.28, "La 4f": 0.078, "Y 4d": 1.98}}, "structure": {"cell": {"a": 6.813, "c": 5.223}, "sites": [["La", "1a", 0, 0, 0], ["Y", "1d", "1/3", "2/3", 0.5], ["Mg", "3j", 0.5044, 0.4956, 0], ["Mg", "3k", 0.8251, 0.1749, 0.5]], "relaxed_in": "r²SCAN", "starting_structure": "a calculated one from the Alexandria database"}, "ground_state": {"method": "r²SCAN", "program": "our DFT code", "energy_above_hull_meV_per_atom": 40, "magnetic_order": "none"}, "notes_on_the_results": {"notes": ["Within 1.5 eV of the Fermi level the density of states, per eV and atom and averaged over about 0.1 eV, is highest (0.97) at −0.05 eV. It stays above half of that from −1.28 to +0.53 eV. Within 1.5 eV of the Fermi level it is lowest (0.37) at −1.40 eV.", "The remaining notes are on the crystal's structure and ground state.", "Another structure of this formula, one from the Materials Project in space group R-3m, lies 36 meV per atom below the crystal."]}, "run_times": {"this_property": ["Our DFT code, r²SCAN single point with density of states (8 atoms, 252 k-points, 1,573-point k-mesh for the density of states): 96 s on 4 vCPUs (Intel Xeon)."]}}